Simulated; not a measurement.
{"formula": "Sr2CdWO6", "space_group": "P2_1/c", "property": "lattice thermal conductivity", "of": {"temperature_K": 300}, "method": {"name": "the phonons' Boltzmann equation with three-phonon, four-phonon and isotope scattering, and wave-like tunnelling between branches, on forces from r²SCAN", "program": "The DFT code, phono3py 4.13 and FourPhonon 1.3, with our own scripts for the force constants", "known_error": "In our test of r²SCAN near 300 K on 44 crystals that are bonded in three dimensions, it lay typically 13% above single crystals' measured values and 50% above polycrystals', and one in ten was off by a factor of 2."}, "notes": ["The crystal is taken as perfectly ordered, and any mixing of its elements on one kind of site, as in a solid solution, would usually lower the conductivity, and greatly if their masses differ widely.", "The conductivity is a mean over directions, for the perfect lattice as it is at 0 K, whether or not that survives to this temperature.", "The force constants were fitted to the forces in 70 randomly displaced supercells, with Born charges found by perturbation theory with r²SCAN.", "The strongest bonds set the cubic forces' share, which says little of a loosely held atom.", "The carriers' medians are weighted by the heat that each mode carries, and that of the free path needn't be the product of the other two. These medians follow whichever modes still carry the heat, so more scattering can raise them.", "Branches are counted from the lowest at each wavevector.", "The phonons' mesh has 315 wavevectors, and a listed mode's share of the heat is that of all its equivalent wavevectors together. The modes nearest Γ also stand for the longer waves that the mesh misses, so their shares, and those of the lowest frequencies, depend on the mesh.", "Tunnelling between branches is in the conductivity, and is left out of the shares of the heat and of the medians.", "Wavevectors q are in the reciprocal axes of the conventional cell.", "The values leave out spin–orbit coupling.", "The remaining notes are on the crystal's structure and ground state.", "In a wide-gap oxide of Ti, V, Nb, Ta, Mo or W, the gap in r²SCAN is typically 0 to 15% below the measured edge of absorption, by our tests.", "With spin–orbit coupling a gap in r²SCAN is usually too narrow, so it needn't be nearer the real one than the gap without."], "structure": {"cell": {"a": 5.734, "b": 5.853, "c": 9.958, "beta": 125.19}, "sites": [["Sr", "4e", 0.2394, 0.0436, 0.7486], ["Cd", "2a", 0, 0, 0], ["W", "2d", 0.5, 0, 0.5], ["O", "4e", 0.1907, 0.187, 0.4609], ["O", "4e", 0.2702, 0.7314, 0.4531], ["O", "4e", 0.3536, 0.0266, 0.2718]], "relaxed_in": "r²SCAN", "starting_structure": "a calculated one from the Materials Project"}, "values": {"conductivity_W_per_m_K": 2.7, "conductivity_by_axis_W_per_m_K": {"a": 2.7, "b": 2.5, "c": 2.8}, "principal_conductivities_W_per_m_K": [2.5, 2.6, 3.0], "isotopically_pure_conductivity_W_per_m_K": 2.7, "conductivity_in_100_nm_grains_W_per_m_K": 2.2, "conductivity_by_axis_within_one_100_nm_grain_W_per_m_K": {"a": 2.1, "b": 2.0, "c": 2.2}, "frequency_below_which_heat_is_carried_in_100_nm_grains_cm-1": {"50%": 62, "90%": 252}, "percent_of_heat_by_the_lowest_three_branches_in_100_nm_grains": 59, "lattice_thermal_diffusivity_mm2_per_s": 1.1, "isochoric_heat_capacity_MJ_per_m3_K": 2.47, "heat_carriers": {"median_free_path_nm": 19, "median_speed_km_per_s": 2.5, "median_lifetime_ps": 6.9, "percent_of_heat_capacity_that_carries_half_the_heat": 0.69}, "frequency_below_which_heat_is_carried_cm-1": {"50%": 57, "90%": 159}, "percent_of_heat_by_frequency_cm-1": {"0 to 50": 45, "50 to 100": 31, "100 to 150": 13, "150 to 200": 3, "200 to 250": 0, "250 to 300": 1, "300 to 350": 1, "350 to 400": 2, "over 400": 4}, "percent_of_heat_by_branch": {"1": 19, "2": 21, "3": 28, "4": 3, "5": 2, "6": 1, "7 to 60": 25}, "modes_that_carry_the_most_heat": [{"branch": 3, "at": "q = (1/9, 0, −1/45)", "equivalent_wavevectors": 2, "frequency_cm-1": 41, "speed_km_per_s": 5.5, "lifetime_ps": 23, "percent_of_heat": 4.9}, {"branch": 3, "at": "q = (0, 0, 1/5)", "equivalent_wavevectors": 2, "frequency_cm-1": 45, "speed_km_per_s": 5.4, "lifetime_ps": 17, "percent_of_heat": 3.7}, {"branch": 3, "at": "q = (1/9, 0, −2/9)", "equivalent_wavevectors": 2, "frequency_cm-1": 43, "speed_km_per_s": 5.2, "lifetime_ps": 17, "percent_of_heat": 3.5}, {"branch": 3, "at": "q = (0, 1/7, 1/5)", "equivalent_wavevectors": 4, "frequency_cm-1": 62, "speed_km_per_s": 5.2, "lifetime_ps": 9.2, "percent_of_heat": 3.3}, {"branch": 3, "at": "q = (1/9, 1/7, −1/45)", "equivalent_wavevectors": 4, "frequency_cm-1": 57, "speed_km_per_s": 5.0, "lifetime_ps": 9.4, "percent_of_heat": 3.2}, {"branch": 3, "at": "q = (0, 1/7, 0)", "equivalent_wavevectors": 2, "frequency_cm-1": 42, "speed_km_per_s": 4.9, "lifetime_ps": 13, "percent_of_heat": 2.6}, {"branch": 3, "at": "q = (1/9, 1/7, −2/9)", "equivalent_wavevectors": 4, "frequency_cm-1": 61, "speed_km_per_s": 5.0, "lifetime_ps": 6.9, "percent_of_heat": 2.4}, {"branch": 2, "at": "q = (0, 1/7, 0)", "equivalent_wavevectors": 2, "frequency_cm-1": 25, "speed_km_per_s": 3.0, "lifetime_ps": 28, "percent_of_heat": 2.2}], "heat_capacity_weighted_anharmonic_linewidth_percent_of_frequency": 3.8, "cubic_forces_at_classical_thermal_displacements_percent_of_harmonic": 16, "four_phonon_percent_of_heat_carrying_phonons_scattering": 10, "tunnelling_percent_of_conductivity": 18}, "ground_state": {"method": "r²SCAN", "program": "dft", "energy_above_hull_meV_per_atom": 0, "magnetic_order": "none"}, "notes_on_the_results": {"notes": ["The direction of the lowest principal value lies along b.", "The conductivity would be 11% higher without four-phonon scattering, and unchanged in the relaxation-time approximation.", "Our own correction for the longest sound waves, which phono3py's mesh samples poorly, gives 14% of the conductivity.", "The grains' walls are taken to scatter every phonon. The conductivity in grains includes 0.48 W/(m K) of tunnelling, which was calculated again with the walls' scattering added to the modes' widths. The values by axis within one grain include tunnelling.", "Tunnelling isn't calculated again for the mean values without four-phonon scattering and with one isotope of each element, but is held at 0.47 W/(m K).", "By the fitted force constants, the lowest optical mode at Γ is 75 cm⁻¹, with 42% of its kinetic energy on W, 33% on Sr and 15% on O; and the lowest mode of the waves that double the cell, at q = (0, 0, 1/2), is 54 cm⁻¹, moving the atoms mostly along a, with 32% of its kinetic energy on W, 30% on Sr, 21% on Cd and 16% on O. A mode can be low because its atoms are heavy, so these shares needn't show which atom is held most loosely.", "A separate calculation of its harmonic spectrum, by frozen waves, found no imaginary mode at its own wavevectors."]}, "run_times": {"this_property": ["Drawing of randomly displaced supercells: 3 s on 4 vCPUs (AMD EPYC).", "r²SCAN single point, 74 runs: from 9 s (80 atoms, 3 k-points) to 29 s (100 atoms, 2×2×2 k-mesh) on 16 vCPUs (AMD EPYC), summing to 20 min.", "r²SCAN DFPT permittivity and Born charges with their ground state (20 atoms, 36 k-points, further k-points of its own for the field's response): 33 s on 4 vCPUs (Intel Xeon 6975P-C).", "phono3py and FourPhonon, phonon Boltzmann transport with three-phonon scattering and randomly sampled four-phonon processes, after a fit of force constants to given forces (20 atoms, 315 three-phonon q-points): 11 min on 16 vCPUs (AMD EPYC).", "Together these used 8.1 vCPU-hours."]}}